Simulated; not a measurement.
{"subject": "A step of wet etching: the Ga–O bond of Ga(OH)₂(H₂O)–OZn(OH)(H₂O)₂, attacked in water by H₂O₂, keeping its O–O bond, with 3 further water molecules", "context": "The cluster is a free molecule that stands for one site of an oxide of In, Ga, Zn or Sn, such as IGZO or ITO, with no lattice to hold it. A metal starts with at most four neighbours here, fewer than it has in many solids, and so may react far more easily than its film. Its levels include its uptake of water, which is taken to be fast, so they aren't like for like with a nonmetal's. It can take up only the case's own few waters, which it shares with any second metal, so it may still have too few. The etchant is met in peroxide baths. Clusters and etchants are crossed systematically, so this needn't be a workable etch, and one step's rate isn't a film's etch rate.", "cluster_smiles": "[OH][Zn](<-[OH2])(<-[OH2])[O:2][Ga:1]([OH])([OH])<-[OH2]", "etchant_smiles": "[OH:3]O", "numbered_atoms": "1 is the centre, 2 leaves it, and 3 or an atom like it attacks. Protons on N, O, S and halogens are free to move, so the names are of the starting forms.", "total_charge": 0, "method": {"search": "A learned potential (OrbMol-v2), with a correction for the solvent that we fitted to DFT, searched at random for the complexes, intermediates and saddles, with protons passing directly or by way of the other molecules. It kept only paths on which the named etchant breaks the named bond, though a water may bind the centre too, and which leave the cluster's other bonds whole. So an attack by another of the molecules, on another bond or on a capping group may be faster. It also left out structures with a further bridge to a metal, which can be much lower. Most of that search ran on a quicker network that we taught to copy the potential, which then refined the lowest. A second search tried more of the waters on each metal, and other ways of sharing them and their protons, at the minima and saddles of the likelier paths, and a third did so again at those that then seemed to decide the barrier. DFT converged those that seemed clearly lower, and ωB97M-V chose among them. B3LYP-D4 binds each of a metal's ligands about 10 kJ/mol more weakly than ωB97M-V. That, and its liking for H₃O⁺, were then allowed for in choosing those forms, the paths and the side wells. All structures are closed shells, so no path by way of radicals, or of the solid's own electrons and holes, was searched.", "structures_and_vibrations": "B3LYP-D4 in PySCF, in a C-PCM continuum of water with SMD's radii (but at least 2 Å for metals), then converged the lowest candidates, followed each saddle downhill to both its ends by relaxations in short steps, and gave the vibrations, by differences of its forces. Its basis is def2-SVP on H to F, and def2-TZVP on heavier atoms without the main groups' f functions, with diffuse functions on N, chalcogens and halogens. Every structure, vibration and energy here is from DFT or beyond. ", "energies": "Final energies are single points by PySCF, in the def2-TZVPD basis with density fitting, in SMD's continuum of water at 25 °C, with SMD18's radii for Br and I and at least 2 Å for each metal. Elements past Kr have def2's scalar-relativistic core potentials, and there is no other relativity, no spin–orbit coupling and no counterpoise correction. The second continuum is C-PCM, with 1.2 times the van der Waals radii (1.32 Å for H, and at least 2.4 Å for metals) and no surface tensions. The values in a vacuum are on the same structures. There most ions with two or more negative charges don't bind their last electrons, which only the basis holds in. CCSD(T) is a composite estimate of its basis limit in a vacuum, with ωB97M-V's solvation energy added: Hartree–Fock in quadruple zeta, MP2's correlation extrapolated from triple and quadruple zeta (both by PySCF), and Psi4's DLPNO-CCSD(T) less its local MP2 in triple zeta, with its normal cut-offs, but for a tight one on pairs and looser ones on triples. The bases are jun-cc-pV(n+d)Z for H, B to F and Al to Cl, cc-pwCVnZ for the d block, and aug-cc-pwCVnZ less its highest diffuse shell for the heavier p block, with core potentials from Cu on. The d block's outer cores and the heavier p block's d shells are correlated, and other cores are frozen. On 14 small reactions of ours, the local approximation was 0.014 eV (0.6% of their mean size) from canonical CCSD(T) on average, and at most 0.04 eV (3%), and bound every complex a little too weakly.", "charges_and_bond_orders": "Charges, Wiberg's bond orders (both in intrinsic atomic orbitals) and frontier levels are ωB97M-V's in SMD. Atoms are numbered by their lines in that point's own structure, and angles are in degrees.", "free_energies": "A free energy adds to each method's energy the zero-point and thermal terms of a rigid rotor and harmonic oscillator, with Grimme's free-rotor entropy for soft modes, at 1 mol/L. Each state is the lowest arrangement that was found for it, with no symmetry number or entropy of conformers, so values are for one bond. Changes of conformer and of hydrogen bonds, the moves of protons away from an intermediate's centre or within the reactants' and products' complexes, and a metal's uptake of water are all taken to be fast.", "barriers_and_rates": "The barrier is the largest rise in free energy along the path, from the separate reactants, their complex, or any intermediate that is reached before that rise's top. B3LYP-D4, with estimated thermal terms, judges which minima off the path are so reached. But where such a minimum seemed deep enough to raise the barrier, and its way in lay within about 30 kJ/mol of that top, ωB97M-V at 25 °C settles it for all methods. Every method's barrier is along the path that is lowest by ωB97M-V, which needn't be its own lowest. Rates are Eyring's, with no tunnelling or recrossing. The continuum is that of pure water at 25 °C at every temperature, which is a rough stand-in for a hot or concentrated bath, and its own entropy is counted in the energy. Bringing molecules together costs a gas's entropy here, so a barrier from the separate reactants probably grows too fast with temperature, by roughly 15 kJ/mol in 100 K, and these rates give no reliable activation energy."}, "known_errors": "These calculations missed their check against measurements, in every method. On 31 measured rates of molecules in water, ωB97M-V's barriers are 13 kJ/mol (17%) off on average, which is over a hundredfold in rate. It orders 49 of 53 clearly different pairs of molecules' rates rightly, but its differences are about as far off as the measured ones are large. Against 19 etch rates of Si, Ge and their compounds, each taken as one site's barrier, it's 27 kJ/mol (30%) off, and orders only 16 of 21 clear pairs rightly, so it doesn't predict selectivities. Its 22 activation energies are 30 kJ/mol (51%) too low on average. No molecule tested an oxidation, fluoride's attack on Si, or any bond of Si or Ge but Si–O, and nothing tested HfO₂, ZrO₂, a low-k film or any III–V compound but AlN. For metals, ωB97M-V's barriers are 15 kJ/mol (29%) too low on average for eight exchanges on dissolved Al and Ga. Against nine etch rates of metals' oxides they are 44 (54%) too low, and order only 8 of 14 clear pairs rightly. In our own tests, three new searches in place of the one, with an earlier and less thorough way of following them up, moved 102 barriers by 4 kJ/mol (6%) on average, 13 of them by over 10, and by at most 26. Converging and vibrating the structures again in a triple-zeta basis on every atom moved 21 smaller cases' barriers by 1.2 kJ/mol (1.4%) on average, and by at most 4. The forces leave out the grid's response. Adding it, on a finer grid, moved 34 structures' free energies by 0.3 kJ/mol on average (0.4% of a typical barrier), and by at most 3.", "separate_reactants": {"about": "The zero of every level is the cluster alone at 1 mol/L, and the etchant together with its waters at 1 mol/L, each in the continuum. The cluster's form has OH(Ga) and OH(Ga)(Zn) in place of the named form's O(Ga)(Zn) and OH₂(Ga), since none was found that is clearly lower by ωB97M-V. Its metal has taken up no more water there, so the other levels include any that it then binds.", "cluster": {"centre": "Ga6", "centre's_charge": 1.37, "centre's_neighbours": [{"atoms": "Ga6–O5", "group": "OH(Zn), which leaves", "length_ang": 1.907, "bond_order": 0.54, "charge": -0.97, "hydrogen_bonds_accepted": 0}, {"atoms": "Ga6–O7", "group": "OH", "length_ang": 1.865, "bond_order": 0.61, "charge": -0.89, "hydrogen_bonds_accepted": 1, "angle_from_the_leaving_atom": 97}, {"atoms": "Ga6–O8", "group": "OH", "length_ang": 1.834, "bond_order": 0.72, "charge": -0.93, "hydrogen_bonds_accepted": 0, "angle_from_the_leaving_atom": 114}, {"atoms": "Ga6–O9", "group": "OH", "length_ang": 1.868, "bond_order": 0.61, "charge": -0.89, "hydrogen_bonds_accepted": 1, "angle_from_the_leaving_atom": 106}], "highest_filled_eV": -10.347, "lowest_empty_eV": 0.293}, "etchant_with_its_waters": {"molecules": "H₂O₂ + 3 H₂O", "highest_filled_eV": -10.452}}, "mechanism": "binding first: the metal takes a new group, beside its waters or in place of one, and the bond breaks afterwards", "lowest_path_found": [{"point": "the reactants' complex", "molecules": "GaZnH₁₁O₈ + H₂O₂ + 2 H₂O", "free_energy_at_25_C_kJ_per_mol": {"ωB97M-V": -10.1, "PBE0-D3(BJ)": -13.1, "r²SCAN-D4": -22.0, "LC-ωPBE-D3(BJ)": -6.3, "ωB97M-V in C-PCM": -21.1}, "energy_without_thermal_terms_by_ωB97M-V_kJ_per_mol": -77.4, "centre": "Ga6", "centre's_charge": 1.37, "centre's_neighbours": [{"atoms": "Ga6–O5", "group": "OH(Zn), which leaves", "length_ang": 1.886, "bond_order": 0.56, "charge": -0.96, "hydrogen_bonds_accepted": 0}, {"atoms": "Ga6–O7", "group": "OH", "length_ang": 1.841, "bond_order": 0.71, "charge": -0.94, "hydrogen_bonds_accepted": 0, "angle_from_the_leaving_atom": 112}, {"atoms": "Ga6–O9", "group": "OH", "length_ang": 1.861, "bond_order": 0.63, "charge": -0.89, "hydrogen_bonds_accepted": 1, "angle_from_the_leaving_atom": 111}, {"atoms": "Ga6–O14", "group": "OH", "length_ang": 1.87, "bond_order": 0.59, "charge": -0.86, "hydrogen_bonds_accepted": 2, "angle_from_the_leaving_atom": 99}], "imaginary_modes_counted_as_real_per_cm": ["43i"]}, {"point": "saddle 1", "what": "Between the two ends of its descents, Ga6–O11 forms and H21 moves from O11 to O3.", "unstable_mode_per_cm": "220i", "that_mode_mostly_changes": ["O3–H21", "O11–H21"], "free_energy_at_25_C_kJ_per_mol": {"ωB97M-V": 4.5, "PBE0-D3(BJ)": 16.3, "r²SCAN-D4": -10.1, "LC-ωPBE-D3(BJ)": 18.0, "ωB97M-V in C-PCM": -6.7}, "energy_without_thermal_terms_by_ωB97M-V_kJ_per_mol": -55.8, "centre": "Ga6", "centre's_charge": 1.28, "centre's_neighbours": [{"atoms": "Ga6–O5", "group": "OH(Zn), which leaves", "length_ang": 1.906, "bond_order": 0.54, "charge": -0.95, "hydrogen_bonds_accepted": 0}, {"atoms": "Ga6–O7", "group": "OH", "length_ang": 1.86, "bond_order": 0.68, "charge": -0.94, "hydrogen_bonds_accepted": 0, "angle_from_the_leaving_atom": 119}, {"atoms": "Ga6–O8", "group": "OH", "length_ang": 1.904, "bond_order": 0.54, "charge": -0.87, "hydrogen_bonds_accepted": 2, "angle_from_the_leaving_atom": 114}, {"atoms": "Ga6–O9", "group": "OH", "length_ang": 1.924, "bond_order": 0.55, "charge": -0.91, "hydrogen_bonds_accepted": 1, "angle_from_the_leaving_atom": 98}, {"atoms": "Ga6–O11", "group": "OH(O)", "length_ang": 2.279, "bond_order": 0.26, "charge": -0.45, "hydrogen_bonds_accepted": 0, "angle_from_the_leaving_atom": 79}], "other_changing_bonds": [{"atoms": "O3–H21", "length_ang": 1.291, "bond_order": 0.36}, {"atoms": "O11–H21", "length_ang": 1.142, "bond_order": 0.49}]}, {"point": "intermediate 1", "what": "an intermediate with the bond whole, and a new group other than water on the metal", "molecules": "GaZnH₁₃O₁₀ + 2 H₂O", "free_energy_at_25_C_kJ_per_mol": {"ωB97M-V": 0.9, "PBE0-D3(BJ)": 8.3, "r²SCAN-D4": -11.4, "LC-ωPBE-D3(BJ)": 11.6, "ωB97M-V in C-PCM": -7.2}, "energy_without_thermal_terms_by_ωB97M-V_kJ_per_mol": -61.0, "centre": "Ga6", "centre's_charge": 1.34, "centre's_neighbours": [{"atoms": "Ga6–O5", "group": "OH(Zn), which leaves", "length_ang": 1.878, "bond_order": 0.58, "charge": -0.95, "hydrogen_bonds_accepted": 0}, {"atoms": "Ga6–O7", "group": "OH", "length_ang": 1.86, "bond_order": 0.63, "charge": -0.9, "hydrogen_bonds_accepted": 1, "angle_from_the_leaving_atom": 101}, {"atoms": "Ga6–O8", "group": "OH", "length_ang": 1.842, "bond_order": 0.7, "charge": -0.94, "hydrogen_bonds_accepted": 0, "angle_from_the_leaving_atom": 107}, {"atoms": "Ga6–O11", "group": "O(O)", "length_ang": 1.897, "bond_order": 0.55, "charge": -0.56, "hydrogen_bonds_accepted": 1, "angle_from_the_leaving_atom": 109}]}, {"point": "saddle 2", "what": "Between the two ends of its descents, Ga6–O5 breaks.", "unstable_mode_per_cm": "83i", "that_mode_mostly_changes": ["O5–Ga6"], "free_energy_at_25_C_kJ_per_mol": {"ωB97M-V": 26.2, "PBE0-D3(BJ)": 38.9, "r²SCAN-D4": 14.7, "LC-ωPBE-D3(BJ)": 40.2, "ωB97M-V in C-PCM": 21.6}, "energy_without_thermal_terms_by_ωB97M-V_kJ_per_mol": -32.3, "centre": "Ga6", "centre's_charge": 1.29, "centre's_neighbours": [{"atoms": "Ga6–O5", "group": "OH(Zn), which leaves", "length_ang": 2.594, "bond_order": 0.17, "charge": -0.99, "hydrogen_bonds_accepted": 1}, {"atoms": "Ga6–O7", "group": "OH", "length_ang": 1.855, "bond_order": 0.67, "charge": -0.95, "hydrogen_bonds_accepted": 0, "angle_from_the_leaving_atom": 83}, {"atoms": "Ga6–O8", "group": "OH", "length_ang": 1.885, "bond_order": 0.63, "charge": -0.97, "hydrogen_bonds_accepted": 0, "angle_from_the_leaving_atom": 171}, {"atoms": "Ga6–O9", "group": "OH", "length_ang": 1.876, "bond_order": 0.59, "charge": -0.88, "hydrogen_bonds_accepted": 1, "angle_from_the_leaving_atom": 81}, {"atoms": "Ga6–O11", "group": "O(O)", "length_ang": 1.933, "bond_order": 0.5, "charge": -0.55, "hydrogen_bonds_accepted": 1, "angle_from_the_leaving_atom": 74}]}, {"point": "the products' complex", "molecules": "GaH₄O₅⁻ + ZnH₇O₄⁺ + 3 H₂O", "free_energy_at_25_C_kJ_per_mol": {"ωB97M-V": 10.0, "PBE0-D3(BJ)": 0.4, "r²SCAN-D4": -2.8, "LC-ωPBE-D3(BJ)": 8.6, "ωB97M-V in C-PCM": 5.6}, "energy_without_thermal_terms_by_ωB97M-V_kJ_per_mol": -49.9, "centre": "Ga6", "centre's_charge": 1.37, "centre's_neighbours": [{"atoms": "Ga6–O5", "group": "OH₂(Zn), which leaves", "length_ang": 3.742, "bond_order": 0, "charge": -0.88, "hydrogen_bonds_accepted": 0}, {"atoms": "Ga6–O7", "group": "OH", "length_ang": 1.851, "bond_order": 0.64, "charge": -0.88, "hydrogen_bonds_accepted": 1}, {"atoms": "Ga6–O8", "group": "OH", "length_ang": 1.84, "bond_order": 0.71, "charge": -0.93, "hydrogen_bonds_accepted": 0}, {"atoms": "Ga6–O9", "group": "OH", "length_ang": 1.873, "bond_order": 0.57, "charge": -0.84, "hydrogen_bonds_accepted": 2}, {"atoms": "Ga6–O11", "group": "O(O)", "length_ang": 1.911, "bond_order": 0.51, "charge": -0.52, "hydrogen_bonds_accepted": 1}], "imaginary_modes_counted_as_real_per_cm": ["38i"]}], "barrier": {"at_25_C_kJ_per_mol": {"ωB97M-V": 36.4, "PBE0-D3(BJ)": 51.9, "r²SCAN-D4": 36.7, "LC-ωPBE-D3(BJ)": 46.4, "ωB97M-V in C-PCM": 42.7}, "range_over_the_methods_kJ_per_mol": 15.5, "that_range_as_percent_of_ωB97M-V's_barrier": 43, "by_ωB97M-V_it_runs": "from the reactants' complex to saddle 2", "its_parts_by_ωB97M-V_kJ_per_mol": {"energy_in_a_vacuum": 142.6, "the_continuum": -97.5, "zero_point_energy": -7.8, "thermal_enthalpy": 2.1, "minus_T_times_entropy": -3.1}, "the_same_rise_by_the_structures'_B3LYP-D4_kJ_per_mol": 51.3}, "rates": [{"celsius": 25, "barrier_by_ωB97M-V_kJ_per_mol": 36.4, "log10_of_the_rate_per_second_with_1_mol_per_L_of_etchant": {"ωB97M-V": 6.4, "PBE0-D3(BJ)": 3.7, "r²SCAN-D4": 6.4, "LC-ωPBE-D3(BJ)": 4.7, "ωB97M-V in C-PCM": 5.3}}, {"celsius": 80, "barrier_by_ωB97M-V_kJ_per_mol": 36.6, "log10_of_the_rate_per_second_with_1_mol_per_L_of_etchant": {"ωB97M-V": 7.5, "PBE0-D3(BJ)": 5.3, "r²SCAN-D4": 7.5, "LC-ωPBE-D3(BJ)": 5.4, "ωB97M-V in C-PCM": 6.7}}], "net_reaction": {"about": "That bond's reaction with the neutral reagent, between separate molecules in the continuum with no explicit water, each at 1 mol/L but for water, which is pure. The form of [OH][Zn](<-[OH2])(<-[OH2])[O][Ga]([OH])([OH])<-[OH2] that is used has OH(Ga) and OH(Ga)(Zn) in place of the named form's O(Ga)(Zn) and OH₂(Ga), since none was found that is clearly lower by ωB97M-V. Against eight measured equilibria, ωB97M-V's net reactions are 28 kJ/mol (109%) too favourable for the four in which HF replaces a borate's OH, and 6 (47%) off on average for the rest.", "smiles": "OO + [OH][Zn](<-[OH2])(<-[OH2])[O][Ga]([OH])([OH])<-[OH2] >> O[O][Ga]([OH])([OH])<-[OH2] + [OH][Zn]([OH])(<-[OH2])<-[OH2]", "free_energy_at_25_C_kJ_per_mol": {"ωB97M-V": 74.7, "PBE0-D3(BJ)": 82.7, "r²SCAN-D4": 79.7, "LC-ωPBE-D3(BJ)": 79.7, "CCSD(T)": 69.3, "ωB97M-V in C-PCM": 96.6}, "energy_without_thermal_terms_by_ωB97M-V_kJ_per_mol": 103.4}, "other_saddles_or_held_points": {"about": "These are the structures' own B3LYP-D4 energies, with no thermal terms, above the reactants' complex. None is on the paths above.", "list": [{"between": ["intermediate 1", "an intermediate with the bond whole, and a new group other than water on the metal"], "is_a_saddle": true, "energy_kJ_per_mol": 58.5, "changing_bonds_ang": ["O–H 1.15", "O–H 1.28"]}, {"between": ["the products' complex", "an intermediate with the bond whole, and a new group other than water on the metal"], "is_a_saddle": true, "energy_kJ_per_mol": 103.1, "changing_bonds_ang": ["O–H 2.36", "O–Ga 2.19"]}]}, "starts_in_the_search": 9921, "series": ["Ga(OH)₂(H₂O) bound to a metal through O, in which what changes is the group that leaves", "Ga(OH)₂(H₂O)–OZn(OH)(H₂O)₂ with each etchant"], "structures_ang": {"the separate cluster": ["O -1.766 -0.683 -3.042", "Zn -0.853 -0.131 -1.487", "O -1.655 1.372 -0.321", "O 0.998 0.694 -1.856", "O -0.300 -1.306 0.049", "Ga 0.773 -0.483 1.394", "O -0.470 0.799 1.933", "O 1.454 -1.656 2.628", "O 2.139 0.405 0.481", "H -2.630 -1.054 -2.815", "H -1.282 1.260 0.613", "H -2.621 1.342 -0.241", "H 1.544 0.648 -1.005", "H 0.982 1.625 -2.127", "H -0.065 1.530 2.424", "H 0.753 -2.093 3.135", "H 0.032 -2.173 -0.229", "H 2.968 -0.097 0.465"], "the reactants' complex": ["O -0.013 1.649 1.046", "Zn -0.936 0.468 -0.524", "O -2.102 -0.691 -1.992", "O -0.239 1.665 -1.914", "O 0.142 -1.170 -0.059", "Ga 1.466 -1.404 1.264", "O 1.826 -3.182 1.582", "O -1.989 -0.621 2.925", "O 3.030 -0.513 0.791", "O 2.340 1.703 -1.573", "O 2.494 1.883 -0.146", "O -0.975 0.497 -4.153", "O -2.648 0.508 0.625", "O 0.673 -0.425 2.645", "H -0.995 -0.574 2.902", "H -1.747 -0.458 -2.888", "H -2.011 -1.652 -1.906", "H -2.253 -0.118 3.711", "H -0.558 2.572 -1.798", "H 1.019 -3.672 1.800", "H 0.218 1.030 1.784", "H 3.612 -1.045 0.229", "H 0.859 1.893 0.657", "H 1.328 1.697 -1.697", "H 2.740 0.957 0.174", "H -0.200 0.072 -4.550", "H -0.620 1.033 -3.378", "H -2.463 0.098 1.524", "H -3.362 -0.018 0.232", "H 0.135 -1.853 -0.744", "H 1.230 -0.331 3.431"], "saddle 1": ["O -1.606 0.882 0.337", "Zn -0.499 -0.857 1.040", "O 0.632 0.179 2.351", "O 0.334 -2.819 1.625", "O 0.970 -0.740 -0.446", "Ga 1.441 0.947 -1.198", "O 3.161 1.193 -1.862", "O 0.415 2.405 -0.531", "O 0.479 0.778 -2.857", "O 2.306 2.571 1.251", "O 2.312 1.166 0.896", "O -1.747 -2.014 -0.317", "O -2.043 -1.291 2.525", "O -1.908 -0.146 -2.242", "H -0.915 1.563 0.101", "H 0.131 0.901 2.756", "H 0.126 2.992 -1.244", "H 1.249 -2.907 1.313", "H 0.388 -2.929 2.588", "H 3.790 1.248 -1.129", "H 1.541 0.717 1.608", "H 0.957 0.223 -3.491", "H -1.972 0.641 -0.542", "H 1.560 2.879 0.670", "H -1.008 0.190 -2.559", "H -1.319 -2.844 -0.580", "H -1.844 -1.481 -1.148", "H -2.220 -0.545 3.121", "H -2.900 -1.499 2.119", "H 0.709 -1.334 -1.166", "H -2.518 -0.070 -2.989"], "intermediate 1": ["O 0.552 0.022 1.422", "Zn -1.021 0.231 0.156", "O -0.423 2.265 -0.314", "O -1.572 -1.862 0.387", "O -0.258 -0.279 -1.727", "Ga 1.577 -0.061 -2.059", "O 1.778 1.761 -1.741", "O 1.910 -0.690 -3.758", "O -2.273 0.924 1.803", "O 2.870 -0.303 0.374", "O 2.546 -1.102 -0.803", "O 0.845 -3.034 0.091", "O -0.113 1.921 3.098", "O -2.917 0.566 -0.941", "H 0.423 -0.803 1.911", "H 0.439 2.190 -0.820", "H -0.206 2.749 0.497", "H -1.899 -2.071 1.275", "H -0.714 -2.361 0.292", "H 2.588 1.952 -1.245", "H 2.859 -0.723 -3.947", "H -2.926 1.589 1.536", "H -1.648 1.388 2.418", "H 1.951 -0.167 0.816", "H 0.270 1.188 2.517", "H 1.481 -2.349 -0.251", "H 0.884 -3.760 -0.549", "H -3.663 0.053 -0.592", "H 0.058 1.650 4.012", "H -2.816 0.269 -1.860", "H -0.580 -1.151 -1.999"], "saddle 2": ["O -1.427 0.658 2.242", "Zn -1.164 -0.452 0.415", "O -3.335 -0.135 0.238", "O -0.845 1.396 -0.639", "O 0.799 -0.814 0.558", "Ga 2.319 -0.184 -1.448", "O 3.581 -1.164 -0.506", "O 3.246 0.503 -2.937", "O 0.993 -1.145 -2.364", "O 1.958 1.371 0.836", "O 1.807 1.482 -0.612", "O -1.739 -2.246 1.535", "O -1.406 -1.439 -1.472", "O 0.123 2.865 2.139", "H -0.888 1.496 2.245", "H 3.882 1.181 -2.666", "H -3.632 0.656 0.716", "H -1.168 1.338 -1.551", "H 0.833 2.427 1.600", "H 3.189 -1.532 0.298", "H -3.624 -0.002 -0.679", "H -1.132 0.156 3.017", "H 1.071 -0.994 -3.318", "H 1.497 0.458 0.972", "H 1.018 -1.583 1.101", "H 0.149 1.515 -0.714", "H -2.623 -2.577 1.305", "H -0.477 -1.373 -1.877", "H -1.588 -2.386 -1.372", "H -0.277 3.521 1.549", "H -1.141 -2.997 1.388"], "the products' complex": ["O -1.721 -0.030 -0.134", "Zn -0.758 -1.648 0.660", "O -1.538 -3.271 0.022", "O -0.780 -1.068 2.593", "O 1.166 -1.555 0.095", "Ga 1.069 2.005 1.244", "O 2.289 0.633 1.005", "O 1.842 3.640 1.582", "O -0.149 2.043 -0.179", "O -1.032 2.180 2.972", "O 0.138 1.340 2.775", "O 0.983 -1.427 -2.549", "O 0.652 1.309 -2.671", "O -1.466 -2.711 -2.577", "H -1.146 0.803 -0.169", "H -2.445 -3.379 0.344", "H 1.190 -1.520 -0.907", "H -0.405 -0.128 2.701", "H -0.277 -1.638 3.196", "H 3.067 0.908 0.498", "H 1.327 4.363 1.194", "H -2.024 -0.191 -1.041", "H -0.645 2.875 -0.218", "H -0.793 2.673 3.777", "H 1.627 -0.722 0.422", "H 0.825 -0.458 -2.655", "H 1.492 1.747 -2.874", "H 0.100 -1.861 -2.642", "H 0.413 1.617 -1.760", "H -1.542 -2.993 -1.615", "H -1.459 -3.533 -3.089"]}, "run_times": ["search by a learned potential (OrbMol-v2) plus a model of solvation (31 atoms): 741 s on 32 vCPUs (AMD EPYC).", "convergence of saddles, with the descents to their ends, by B3LYP-D4 in C-PCM water, in PySCF, 6 runs (31 atoms): 976 to 2,043 s each on 16 vCPUs (AMD EPYC, Intel Xeon).", "relaxation of the lowest candidates by B3LYP-D4 in C-PCM water, in PySCF, 7 runs (31 atoms): 247 to 819 s each on 16 vCPUs (AMD EPYC, Intel Xeon).", "search by a learned potential (OrbMol-v2) plus a model of solvation, 9 runs (11 to 31 atoms): 84 to 1,368 s each on 16 vCPUs (AMD EPYC, Intel Xeon).", "vibrations by B3LYP-D4 in C-PCM water, in PySCF, 7 runs (31 atoms): 1,105 to 1,687 s each on 32 vCPUs (AMD EPYC, Intel Xeon).", "def2-TZVPD single points in PySCF, in four functionals in SMD water, and in ωB97M-V also in C-PCM and a vacuum, 11 runs (31 atoms): 882 to 1,427 s each on 8 vCPUs (AMD EPYC, Intel Xeon).", "relaxation of the lowest candidates by B3LYP-D4 in C-PCM water, in PySCF (18 atoms): 276 s on 8 vCPUs (AMD EPYC).", "vibrations by B3LYP-D4 in C-PCM water, in PySCF (18 atoms): 367 s on 16 vCPUs (AMD EPYC).", "relaxation of the lowest candidates by B3LYP-D4 in C-PCM water, in PySCF, 4 runs (4 to 13 atoms): 19 to 191 s each on 4 vCPUs (AMD EPYC, Intel Xeon).", "vibrations by B3LYP-D4 in C-PCM water, in PySCF, 4 runs (4 to 13 atoms): 13 to 250 s each on 4 vCPUs (AMD EPYC, Intel Xeon).", "search by a learned potential (OrbMol-v2) plus a model of solvation (4 atoms): 60 s on 4 vCPUs (AMD EPYC).", "def2-TZVPD single points in PySCF, in four functionals in SMD water, and in ωB97M-V also in C-PCM and a vacuum, 5 runs (4 to 18 atoms): 22 to 334 s each on 4 vCPUs (AMD EPYC, Intel Xeon)."]}